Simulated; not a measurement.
{"formula": "La3Y2In3", "space_group": "Immm", "property": "Bader charges", "method": {"name": "r²SCAN, with Bader's analysis of the density", "program": "our DFT code", "known_error": "In our tests on over 100 crystals, our DFT code's and VASP's mean charges of an element differed by 0.01 e in the median, and by about 0.3 e at most, in perchlorates, where our DFT code's match a calculation with all the electrons."}, "notes": ["Sites are numbered by element in the order of the structure's list, and are given only where an element's atoms differ by 0.05 e or more.", "A Bader charge is not an oxidation state: in a salt it's usually smaller, and in an alloy it also counts how the atoms share the space.", "Our own script averages the atoms' charges, and gives any maximum of the density on a bond between two like atoms of a non-metal or metalloid to those atoms.", "Electrons between the atoms, as in an electride, count as an atom's unless the density has a maximum there."], "structure": {"cell": {"a": 3.932, "b": 5.597, "c": 23.033}, "sites": [["La", "2a", 0, 0, 0], ["La", "4j", 0.5, 0, 0.3791], ["Y", "4i", 0, 0, 0.2343], ["In", "2c", 0.5, 0.5, 0], ["In", "4j", 0.5, 0, 0.1262]], "relaxed_in": "r²SCAN", "starting_structure": "a calculated one from the Alexandria database"}, "values": {"mean_charges_e": {"La": 1.11, "Y": 0.68, "In": -1.48}, "charges_of_unlike_sites_e": {"La1": 1.19, "La2": 1.07, "In1": -1.25, "In2": -1.6}, "mean_basin_volumes_Å3": {"La": 27.6, "Y": 26.8, "In": 38.2}, "electrons_outside_the_atoms_per_formula_unit": 0.26}, "ground_state": {"method": "r²SCAN", "program": "our DFT code", "energy_above_hull_meV_per_atom": 85, "magnetic_order": "none"}, "notes_on_the_results": {"notes": ["The density has maxima away from the nuclei, whose 0.26 electrons per formula unit belong to no atom."]}, "run_times": {"this_property": ["Our DFT code, r²SCAN single point with Bader charges (8 atoms, 400 k-points): 38 s on 4 vCPUs (AMD EPYC)."]}}